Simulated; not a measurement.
{"formula": "Ba2AgSn", "space_group": "Fm-3m", "property": "Bader charges", "method": {"name": "r²SCAN, with Bader's analysis of the density", "program": "our DFT code", "known_error": "In our tests on over 100 crystals, our DFT code's and VASP's mean charges of an element differed by 0.01 e in the median, and by about 0.3 e at most, in perchlorates, where our DFT code's match a calculation with all the electrons."}, "notes": ["A Bader charge is not an oxidation state: in a salt it's usually smaller, and in an alloy it also counts how the atoms share the space.", "Our own script averages the atoms' charges, and gives any maximum of the density on a bond between two like atoms of a non-metal or metalloid to those atoms.", "Electrons between the atoms, as in an electride, count as an atom's unless the density has a maximum there.", "The values leave out spin–orbit coupling."], "values": {"mean_charges_e": {"Ba": 1.19, "Ag": -0.8, "Sn": -1.58}, "mean_basin_volumes_Å3": {"Ba": 30.1, "Ag": 36.5, "Sn": 49.1}}, "structure": {"cell": {"a": 8.355}, "sites": [["Ba", "8c", 0.25, 0.25, 0.25], ["Ag", "4a", 0, 0, 0], ["Sn", "4b", 0.5, 0.5, 0.5]], "relaxed_in": "r²SCAN", "starting_structure": "a calculated one from the Alexandria database"}, "ground_state": {"method": "r²SCAN", "program": "our DFT code", "energy_above_hull_meV_per_atom": 101, "magnetic_order": "none"}, "run_times": {"this_property": ["Our DFT code, r²SCAN single point with Bader charges (4 atoms, 11×11×11 k-mesh): 13 s on 4 vCPUs (Intel Xeon)."]}}